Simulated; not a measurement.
{"step": "CCHCHCHC* → CHCHCHC* + C*", "face": "C49-TiSi₂(021)", "about": "Part of a network of reactions for the thermal atomic layer deposition of TiSi2 on itself. The slab was cut from the crystal at rev-vdW-DF2's lattice (a = 3.537, b = 13.585, c = 3.572 Å), and is 8.6 Å thick, with its lowest 56% of atoms held and Si outermost. In rev-vdW-DF2 it had the lowest surface energy, by only 0.1%, of 34 endings of 9 low-index faces that aren't polar, each in its smallest cell, at chemical potentials midway between those of the film's equilibria with its two neighbouring solids. In rev-vdW-DF2's tests of this slab with Cl, CO and an adatom, a finer k-mesh than the energies' moved an energy of adsorption by up to 0.010 eV (0.7%), a wider cell (where the site was the same) by 0.01 eV (0.8%), and more held layers by 0.04 eV (3.3%), where the percentages are of those energies' mean size. By rev-vdW-DF2's static energies this ending would take up more Si even at the film's Si-poor limit, so a lone fragment here binds to a face that would probably be partly covered. The solid TiSi2 of a cycle's reactions is the usual form, against which this one's static energy is -0.015 eV an atom in rev-vdW-DF2. The film is taken to be this form of the crystal, though it may grow in another, or be amorphous.", "method": "Plane-wave PAW DFT in our DFT code. rev-vdW-DF2 made the structures and vibrations, from starts that learned potentials proposed, and r²SCAN+rVV10, optB88-vdW and RPBE are single points on those structures. optB88-vdW is close kin to rev-vdW-DF2, so their agreement shows little, and RPBE has no dispersion, so it binds large fragments too weakly. A star marks what is adsorbed. Each fragment is alone in its cell on a clean face, where a film that grows is crowded and rough. Energies are electronic, with no zero-point energy unless they say so. The slab is Ti30Si60, with its lowest 50 atoms held, in a cell of 1.36 nm² by 25 Å, with a dipole correction. Its k-mesh is 2×2 shifted for structures and 3×3 for energies, which are extrapolated from a Gaussian smearing of 0.2 eV. Each energy had a search for lower electronic states. rev-vdW-DF2's also tested for a magnet, and the other methods have spin only where it found one. Wavenumbers are with the slab held still, so by the reduced mass the stretch of a bond to one of its atoms is too low, by up to about half where that atom is much the lighter. Reactants and products are each at their lowest found, and apart, from runs that aren't among those timed here. Atoms count as bonded within 1.22 times the sum of their covalent radii plus 0.1 Å, and hollows of different stacking aren't told apart.", "search": "The learned potential PET-MAD began 18 scans and 40 guesses with the bonds half made, and refined the lowest, which it also tried at 24 other places. Another learned potential climbed from 32 copies of the lowest tops. DFT tried 4 of the lowest paths, and a lower one may exist. Moves between sites and conformers are taken to be faster than the step. One calculator jumped between all these structures, which is the likely cause of any warning on its trajectory's energy.", "known_errors": ["Against 15 barriers of small molecules on Ru, Rh, Ir and NiAl, derived from measurements (three are those of functionals that match molecular beams, one of them RPBE), the mean absolute error was 0.41 eV (46% of the mean size) in rev-vdW-DF2, 0.50 (55%) in r²SCAN+rVV10, 0.35 (39%) in optB88-vdW and 0.16 (18%) in RPBE. On average rev-vdW-DF2 put the 7 from the gas 0.56 eV (77%) too low, the 5 splittings on the surface 0.29 eV (31%) too low and the 3 recombinations 0.28 eV (22%) too high. In rev-vdW-DF2, 29 differences between them of over 0.2 eV (0.87 on average) were 58% off, and 86% had the right sign. So rev-vdW-DF2 missed our pass mark (0.2 eV and 25%, with differences under 50% off and 85% right in sign). RPBE met it. Trends between faces are barely tested. No measured case had a halogen, a precursor or a large ligand, or was on Mo or a silicide.", "A random 162 steps were searched again on PET-MAD alone, about three times as hard and from another seed. In rev-vdW-DF2 its top was over 0.1 eV lower (about 14% of a typical barrier) in 24, and that much higher in 11. Only 10 of the lower ones were converged saddles that lead to the products, and those were at most 0.5 eV lower.", "As a test of the program alone, VASP made r²SCAN+rVV10 single points on the same structures for 1099 steps of smaller fragments without spin. Its barriers differed from our DFT code's by a mean 0.004 eV (0.6% of their mean size), and by at most 0.03."], "outcome": "The top is a saddle that was converged on DFT's forces, with a negative curvature along its mode. DFT relaxations from its two sides gave the structures before and after it. Those could stop at 0.05 eV/Å, so either may be a shelf and no true minimum.", "top_above_the_reactants_eV": {"rev-vdW-DF2": 1.02, "r²SCAN+rVV10": 1.11, "optB88-vdW": 0.94, "RPBE": 1.01, "range": "0.17 eV, 17% of their mean size (0.17 eV without RPBE)"}, "reaction_energy_eV": {"rev-vdW-DF2": -0.29, "r²SCAN+rVV10": -0.24, "optB88-vdW": -0.28, "RPBE": 0.06, "range": "0.35 eV, 161% of their mean size (0.05 eV without RPBE)", "signs": "differ, but only by RPBE's"}, "rates": {"about": "By transition-state theory, at kT/h over the highest in free energy of the top and the two sides, with no tunnelling, diffusion or count of equivalent paths. Where two fragments meet, a constant is per site, and is to be multiplied by both coverages. The adsorbate's atoms vibrate harmonically on a rigid slab, with imaginary modes and those under 50 cm⁻¹ raised to that, which understates the entropy of what is loosely bound.", "°C": [200, 300, 400], "forward": {"rev-vdW-DF2_zero_point_change_to_the_top_eV": -0.03, "rev-vdW-DF2_prefactor_over_the_top_at_300_°C_per_s": "6.3e+12", "log10_rate_constant_per_s": {"rev-vdW-DF2": [2.1, 4.0, 5.4], "r²SCAN+rVV10": [1.2, 3.3, 4.7], "optB88-vdW": [3.0, 4.7, 6.0], "RPBE": [2.2, 4.1, 5.4], "range": [1.8, 1.4, 1.3], "range_without_RPBE": [1.8, 1.4, 1.3]}}, "backward": {"rev-vdW-DF2_zero_point_change_to_the_top_eV": -0.01, "rev-vdW-DF2_prefactor_over_the_top_at_300_°C_per_s": "1.6e+13", "log10_rate_constant_per_s": {"rev-vdW-DF2": [-0.7, 1.8, 3.5], "r²SCAN+rVV10": [-1.2, 1.4, 3.2], "optB88-vdW": [0.3, 2.6, 4.2], "RPBE": [3.2, 5.0, 6.2], "range": [4.4, 3.6, 3.0], "range_without_RPBE": [1.5, 1.2, 1.0]}}}, "in_rev-vdW-DF2": {"apart": {"CCHCHCHC*": "C to 2 Si and 2 Ti (×2); C to 1 Si", "C*": "C to 2 Si and 2 Ti", "CHCHCHC*": "C to 2 Si and 2 Ti; C to 1 Ti (×2); C to 1 Si and 2 Ti"}, "along_the_path": {"before": {"eV_against_the_top_on_the_structures_mesh": -0.51, "parting_C1–C2_Å": 1.52, "bonded": "C to 2 Si and 2 Ti (×2); C to 1 Si"}, "top": {"eV_against_the_top_on_the_structures_mesh": 0.0, "parting_C1–C2_Å": 2.16, "bonded": "C to 2 Si and 2 Ti (×2); C to 1 Si"}, "after": {"eV_against_the_top_on_the_structures_mesh": -0.3, "parting_C1–C2_Å": 3.06, "bonded": "C to 2 Si and 2 Ti; C to 1 Si; C to 2 Si and 1 Ti"}}, "at_the_top": {"bonds_to_the_slab_Å": {"C1–Si(s)": [1.8, 1.91], "C1–Ti(s)": [2.1, 2.26], "C2–Si(s)": [1.85], "C8–Si(s)": [1.88, 2.04], "C8–Ti(s)": [2.29, 2.46]}, "own_bonds_Å": {"C2–H3": 1.09, "C2–C4": 1.4, "C4–H5": 1.09, "C4–C6": 1.39, "C6–H7": 1.1, "C6–C8": 1.44}, "bader_charge_e": -4.06, "bader_charges_e": {"C1": -1.96, "C2": -0.63, "H3": 0.06, "C4": -0.0, "H5": 0.04, "C6": -0.01, "H7": 0.03, "C8": -1.57}, "work_function_eV": {"clean": 4.95, "with_it": 4.57}, "d_band_centre_of_the_bonded_atoms_when_clean_eV": 1.01, "largest_move_of_a_slab_atom_Å": 0.34, "wavenumbers_cm-1": "233i 105 190 236 307 329 424 498 525 669 716 796 821 843 908 1026 1059 1166 1224 1407 1426 3011 3071 3102", "structure_Å": "C1 0.00 0.00 0.07; C2 -0.54 -0.92 1.95; H3 0.41 -1.30 2.32; C4 -1.40 -0.10 2.69; H5 -1.18 0.25 3.70; C6 -2.55 0.30 2.03; H7 -3.24 0.99 2.53; C8 -2.80 -0.08 0.66; Ti(s) -1.58 1.03 -1.17; Ti(s) 1.04 -1.21 -1.30; Si(s) 1.06 1.44 -0.13; Si(s) -1.28 -1.40 0.32; Ti(s) -3.72 -1.39 -0.98; Si(s) -4.12 1.08 -0.01"}}, "run_times": ["a search for a fragment's poses with the learned potential PET-MAD (98 atoms): 1,105 s on 16 vCPUs (Intel Xeon).", "a search for a step's saddles with the learned potential PET-MAD (98 atoms): 1,258 s on 16 vCPUs (Intel Xeon).", "rev-vdW-DF2 search for a saddle and its ends in our DFT code, with the learned potential PET-MAD choosing the steps, 2 runs (98 atoms): 871 to 937 s each on 16 vCPUs (AMD EPYC, Intel Xeon).", "rev-vdW-DF2 relaxation of a slab in our DFT code (90 atoms): 52 s on 16 vCPUs (Intel Xeon).", "rev-vdW-DF2 single point on a slab in our DFT code, with a search for lower electronic states, 3 runs (90 to 98 atoms): 31 to 556 s each on 16 vCPUs (AMD EPYC, Intel Xeon).", "r²SCAN+rVV10 single point on a slab in our DFT code, with a search for lower electronic states, 2 runs (90 to 98 atoms): 119 to 732 s each on 16 vCPUs (AMD EPYC, Intel Xeon).", "optB88-vdW single point on a slab in our DFT code, with a search for lower electronic states, 2 runs (90 to 98 atoms): 33 to 135 s each on 16 vCPUs (AMD EPYC, Intel Xeon).", "RPBE single point on a slab in our DFT code, with a search for lower electronic states, 2 runs (90 to 98 atoms): 36 to 44 s each on 16 vCPUs (AMD EPYC).", "searches for saddles and their ends with a learned potential, and not DFT (98 atoms): 18 s on one shared H100.", "rev-vdW-DF2 force constants of an adsorbate by finite differences in our DFT code, 2 runs (98 atoms): 813 to 1,292 s each on 16 vCPUs (Intel Xeon)."]}